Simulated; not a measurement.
{"formula": "Sc2Fe2In", "space_group": "C2/m", "property": "electric field gradients and quadrupole couplings", "method": {"name": "r²SCAN", "program": "dft", "known_error": "In our tests on 74 crystals, none a known magnet or with a U, 83 quadrupole couplings lay typically 10% from the measured ones, but small ones can be far off, and in four salts with nearly degenerate d orbitals Fe's Mössbauer splittings were mostly 1.6 to 3 times too large."}, "notes": ["The gradients are for atoms at rest. Vzz is the tensor's principal value of largest size. A coupling is the size of eQVzz/h, for the isotope's tabulated quadrupole moment Q (Stone, IAEA, INDC(NDS)-0833, 2021).", "Spin–orbit coupling is left out, which can move the gradients at and beside In. In our tests it moved some heavy elements' by next to nothing, and Bi's in Bi₂Se₃ by over half.", "The gradients are those of the magnetic state, whose order, uneven filling of the orbitals or slight distortion can give a site a gradient or an asymmetry that the structure's symmetry forbids. Where it makes a site's atoms differ, the largest is given. An NQR line leaves out the hyperfine field of that order, which would split it.", "The remaining notes are on the crystal's structure and ground state.", "r²SCAN puts the magnetic metals Cr, Fe and Co too low in energy beside many of their compounds, so one that has been made can seem unstable, most of all where that element is among its competing phases.", "r²SCAN can give a metal moments that are too large, or that the real one lacks, and can choose the wrong order."], "caution": "Some of these results are doubtful; see the notes after them.", "structure": {"cell": {"a": 8.071, "b": 4.609, "c": 5.443, "beta": 119.2}, "sites": [["Sc", "4i", 0.2196, 0, 0.6572], ["Fe", "4i", 0.4166, 0, 0.2521], ["In", "2a", 0, 0, 0]], "relaxed_in": "r²SCAN", "starting_structure": "a guess, made by putting other elements into a structure that a learned potential had relaxed, and scaling its cell"}, "values": {"sites": {"Sc": {"Vzz_1e21_V_per_m2": -0.62, "asymmetry": 0.87, "isotope": "45Sc", "quadrupole_coupling_size_MHz": 3.29, "highest_NQR_line_MHz": 0.647}, "Fe": {"Vzz_1e21_V_per_m2": -3.54, "asymmetry": 0.18}, "In": {"Vzz_1e21_V_per_m2": -1.42, "asymmetry": 0.67, "Vzz_axis": "towards a neighbouring Fe", "isotope": "115In", "quadrupole_coupling_size_MHz": 26.5, "highest_NQR_line_MHz": 4.25}}}, "ground_state": {"method": "r²SCAN", "program": "dft", "energy_above_hull_meV_per_atom": 213, "magnetic_order": "antiferromagnetic", "kind_of_order_is_decided_in_this_method": false}, "notes_on_the_results": {"notes": ["By Löwdin's projections, In's p orbital along the axis of Vzz holds 1.04 electrons, and the two across it 1.02 each on average. These counts move charge from anions to cations, so they compare only between sites with like neighbours, and to about 0.03 electron. In our tests an imbalance of under 0.2 electron followed the gradient poorly.", "At Sc and Fe, a coarser mesh of k-points may change the gradient by up to a quarter, or by 0.04 × 10²¹ V/m² where it is small.", "Where the asymmetry is near 1, Vzz's sign and axis say little.", "The remaining notes are on the crystal's structure and ground state.", "The crystal's structure is within 0.1 Å of space group R-3m.", "The crystal's relaxation began in space group Immm with 5 atoms in the primitive cell, and didn't keep that symmetry.", "Another structure of this formula, one built by analogy with a form of Sc₂Ni₂In, in space group P4/mbm, lies 58 meV per atom below the crystal.", "The magnetic order is undecided, since the lowest states are too close to rank with confidence."]}, "run_times": {"this_property": ["r²SCAN single point with electric field gradients, 2 runs (10 atoms, spin-polarised): 34 s (1,152 k-points) and 1.8 min (2,430 k-points) on 16 vCPUs (AMD EPYC).", "r²SCAN single point (10 atoms, 576 k-points, spin-polarised): 43 s on 16 vCPUs (AMD EPYC).", "Together these used 49 vCPU-minutes."]}}